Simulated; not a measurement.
{"formula": "ScHfNiPt", "space_group": "F-43m", "property": "orbital make-up of the electronic states", "method": {"name": "r²SCAN, with Löwdin's projections of the states", "program": "our DFT code", "known_error": "In our tests on 61 crystals, our DFT code and VASP agreed within 0.05 eV on a centre and 1 point on a share nine times in ten, but another choice of orbitals often changes a share by 10 to 60% of itself, and typically moves a centre by 0.1 eV, or by 0.3 for an early metal's d and 0.7 for a metal's p."}, "notes": ["Our DFT code projects the states on free atoms' orbitals, made orthogonal by Löwdin's method, and our own script averages over energy, so counts and shares are approximate.", "A shell's centre is the mean energy of the middle 80% of its filled states, over all its element's atoms, and its marks are the means around their 10% and 90% points. Its count includes its share of the bonds, so a formally empty shell has one too.", "Energies are from the Fermi level, and states are counted down to −12 eV, or −17 for Sc 3d and Hf 5d. A shell may have gaps between its marks, so its centre is a mean and needn't be a level. Weight in a distant band can pull a mark far out, and the centre too.", "Densities of states are of both spins, and are converged to about 5%, except beside narrow peaks and in dips. Those at the Fermi level are averaged over about 0.1 eV, so beside a steep edge they take in its tail.", "The rest of the states lies in shells that aren't named, such as most elements' outer s, or in no orbital, as between the atoms. Most metals' empty p shells aren't projected on, so their neighbours' counts and shares take in part of that weight.", "The d shell of Sc is wide enough to take in part of the neighbours' states, so its weight in the filled states and at the Fermi level can be too high.", "These states are calculated without spin–orbit coupling, which would split Hf 5d and Pt 5d."], "structure": {"cell": {"a": 6.472}, "sites": [["Sc", "4a", 0, 0, 0], ["Hf", "4b", 0.5, 0.5, 0.5], ["Ni", "4c", 0.25, 0.25, 0.25], ["Pt", "4d", 0.75, 0.75, 0.75]], "relaxed_in": "r²SCAN", "starting_structure": "a calculated one from the Alexandria database"}, "values": {"filled_shells": {"Sc 3d": {"electrons_per_atom": 1.8, "centre_eV": -2.84, "lower_mark_eV": -5.2, "upper_mark_eV": -0.4}, "Hf 5d": {"electrons_per_atom": 3.1, "centre_eV": -3.01, "lower_mark_eV": -5.2, "upper_mark_eV": -0.4}, "Ni 3d": {"electrons_per_atom": 8.9, "centre_eV": -2.0, "lower_mark_eV": -2.8, "upper_mark_eV": -1.0}, "Pt 5d": {"electrons_per_atom": 8.9, "centre_eV": -4.46, "lower_mark_eV": -5.2, "upper_mark_eV": -2.7}}, "states_at_the_fermi_level_per_eV_per_atom": 0.76, "mean_states_per_eV_per_atom_in_ranges_from_the_fermi_level": {"−1.5 to 0 eV": 0.59, "−0.3 to 0 eV": 0.69, "0 to 0.3 eV": 0.8, "0 to 1.5 eV": 1.03}, "shares_at_the_fermi_level_percent": {"Hf 5d": 29, "Sc 3d": 21, "Ni 3d": 20, "Pt 5d": 9, "the rest": 22}, "states_at_the_fermi_level_per_eV_per_atom_of_its_element": {"Sc 3d": 0.63, "Hf 5d": 0.86, "Ni 3d": 0.6, "Pt 5d": 0.28}}, "ground_state": {"method": "r²SCAN", "program": "our DFT code", "energy_above_hull_meV_per_atom": 108, "magnetic_order": "none"}, "notes_on_the_results": {"notes": ["Within 1.5 eV of the Fermi level the density of states, per eV and atom and averaged over about 0.1 eV, is highest (1.34) at +1.20 eV. Within 1.5 eV of the Fermi level it is lowest (0.30) at −1.30 eV."]}, "run_times": {"this_property": ["Our DFT code, r²SCAN single point with density of states (4 atoms, 10×10×10 k-mesh, 18×18×18 k-mesh for the density of states): 22 s on 4 vCPUs (AMD EPYC)."]}}